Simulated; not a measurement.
{"formula": "NaTlZrCl6", "space_group": "P-31c", "property": "relaxed structure and formation energy", "method": {"name": "r²SCAN+rVV10", "program": "our DFT code"}, "notes": ["A learned potential took the relaxation's first steps, and DFT finished it. No distortion of lower symmetry was looked for, except any that an order of spins or orbitals brings, so the crystal may be unstable against one.", "The values with spin–orbit coupling rest on a further run, with no atom moved. All the others leave it out. In our tests on six compounds, our DFT code and VASP differed by 0.01 eV per atom on average in the coupling's effect on the formation energy.", "The hull is built from a list of measured and predicted phases of these elements, in the same method. Most of those were relaxed by a learned potential and then loosely by DFT, which in a few left the potential's cell as it was.", "In our tests the cohesive energies of 22 transition metals missed by 0.4 eV per atom on average, and a compound carries its elements' errors in proportion.", "Without spin–orbit coupling, which lowers free atoms of Tl, Pb, Bi and Po, the cohesive energy is too high.", "Our list of phases has no other structure of this formula, so none was compared.", "The gap of a halide in r²SCAN+rVV10 is typically 25 to 35% too narrow, by our tests."], "structure": {"cell": {"a": 6.933, "c": 12.784}, "sites": [["Na", "2c", "1/3", "2/3", 0.25], ["Tl", "2b", 0, 0, 0], ["Zr", "2d", "2/3", "1/3", 0.25], ["Cl", "12i", 0.0304, 0.3904, 0.637]], "relaxed_in": "r²SCAN+rVV10", "before_relaxation": {"source": "a calculated one from the Alexandria database", "space_group": "P-31c", "cell": {"a": 7.077, "c": 13.41}, "sites": [["Na", "2c", "1/3", "2/3", 0.25], ["Tl", "2b", 0, 0, 0], ["Zr", "2d", "2/3", "1/3", 0.25], ["Cl", "12i", 0.0357, 0.3899, 0.6421]]}}, "values": {"formation_energy_eV_per_atom": -1.97, "energy_above_hull_meV_per_atom": 32, "cohesive_energy_eV_per_atom": 3.9, "band_gap_eV": 3.06, "gap_is_direct": false, "least_direct_gap_eV": 3.24, "density_g_per_cm3": 3.32, "volume_Å3_per_atom": 29.56, "magnetic_order": "none", "formation_energy_with_spin_orbit_eV_per_atom": -1.949, "band_gap_with_spin_orbit_eV": 3.01, "least_direct_gap_with_spin_orbit_eV": 3.18, "dimensions_of_bonding": 3, "is_polar": false, "nearest_neighbours_Å": {"Zr–Cl": 2.48, "Na–Cl": 2.76, "Tl–Cl": 3.14}, "neighbours": {"Na": "6 Cl at 2.76 Å [NaCl₆ octahedron, angles 75 to 96°]", "Tl": "6 Cl at 3.14 Å [TlCl₆ octahedron]", "Zr": "6 Cl at 2.48 Å [ZrCl₆ octahedron, angles 86 to 96°]", "Cl": "1 Zr at 2.48 Å, 1 Na at 2.76 Å and 1 Tl at 3.14 Å"}, "lowest_mixture_of_other_formulas": [{"formula": "Na2ZrCl6", "space_group": "Pnnm", "share_of_atoms": 0.5, "formation_energy_eV_per_atom": -2.181, "structure_is_from": "Alexandria"}, {"formula": "Tl2ZrCl6", "space_group": "P2_1/c", "share_of_atoms": 0.5, "formation_energy_eV_per_atom": -1.823, "structure_is_from": "Alexandria"}], "energy_above_that_mixture_meV_per_atom": 32}, "notes_on_the_results": {"notes": ["Through its 6 Cl, Na shares edges with 3 Zr, and corners with 6 Tl. Through its 6 Cl, Tl shares corners with 6 Na and 6 Zr. Through its 6 Cl, Zr shares edges with 3 Na, and corners with 6 Tl.", "The formation energy is relative to bcc Na, hcp Tl, ω-Zr (lower in r²SCAN+rVV10 than its usual form) and Cl₂ molecules.", "No moments survive from a start with parallel spins.", "The band gap is indirect, from Γ to M. The least direct gap lies at Γ."], "on_the_method": {"known_error": "On compounds with a large volume per atom in our tests, it missed measured formation enthalpies by 0.06 eV per atom and volumes by 1.7% on average. Its competing phases and elements may have used any of our builds. Put on one zero, their energies agreed within 0.13 meV per atom in nine of ten, but about one magnetic run in fifty ended in another state."}}, "run_times": {"relaxation_and_ground_state": ["The learned potential PET-MAD, first guess at the structure, which DFT may not use (18 atoms): 10 s on 4 vCPUs (AMD EPYC).", "Our DFT code, r²SCAN+rVV10 single point, 2 runs (18 atoms): 9 s (18 k-points) and 22 s (32 k-points, spin-polarised) on 4 vCPUs (Intel Xeon).", "Our DFT code, r²SCAN+rVV10 relaxation, 3 runs (18 atoms): from 5 s (32 k-points, 2 steps) to 10 s (32 k-points, 8 steps) on 16 vCPUs, summing to 23 s.", "Our DFT code, r²SCAN+rVV10 single point with band energies (18 atoms, 32 k-points, bands at 25 k-points): 7 s on 16 vCPUs (AMD EPYC).", "Our DFT code, r²SCAN+rVV10 single point with band energies (18 atoms, 32 k-points, bands at 9 k-points): 28 s on 4 vCPUs (Intel Xeon).", "Our DFT code, r²SCAN+rVV10+SOC single point with band energies (18 atoms, 18 k-points, bands at 9 k-points): 23 s on 16 vCPUs (Intel Xeon).", "Together these used 19 vCPU-minutes."]}}